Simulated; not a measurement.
{"formula": "Sr3TiTa2O9", "space_group": "C2/m", "property": "band gap", "method": {"name": "HSE06, without phonons or spin–orbit coupling", "program": "dft", "known_error": "In our tests HSE06 left no gap in two magnets that are measured to have one of about 1 eV or more."}, "notes": ["The calculation keeps the crystal's symmetry, so it could miss a gap that needs orbitals or charges to order, or atoms to pair.", "The remaining notes are on the crystal's structure and ground state.", "r²SCAN+U can choose the wrong magnetic order, or give one to a crystal that really has none.", "A U can give moments to a compound with one d electron that really has none, as it does the metal SrVO₃, and VO₂, whose ions really pair.", "With a U, an order of the d orbitals can distort a crystal far more than it really does."], "caution": "The crystal's structure or ground state is in some doubt; see the notes after the results.", "values": {"band_gap_eV": 0.0, "sizes_of_the_largest_moments_within_atomic_spheres_μB": {"Ti": 0.67}}, "structure": {"cell": {"a": 9.803, "b": 5.682, "c": 6.958, "beta": 90.45}, "sites": [["Sr", "2a", 0, 0, 0], ["Sr", "4i", 0.333, 0, 0.3398], ["Ti", "2c", 0, 0, 0.5], ["Ta", "4i", 0.3332, 0, 0.8274], ["O", "2b", 0, 0.5, 0], ["O", "4e", 0.25, 0.25, 0], ["O", "4i", 0.1645, 0, 0.6705], ["O", "8j", 0.0872, 0.2531, 0.3308]], "relaxed_in": "r²SCAN+U (U = 1.4 eV on Ti)", "starting_structure": "a calculated one from the Alexandria database"}, "ground_state": {"method": "r²SCAN+U", "program": "dft", "energy_above_hull_meV_per_atom": 16, "band_gap_eV": 0.0, "band_gap_with_spin_orbit_eV": 0.0, "magnetic_order": "antiferromagnetic"}, "notes_on_the_results": {"notes": ["The remaining notes are on the crystal's structure and ground state.", "The crystal's structure is within 0.1 Å of space group P-3m1.", "The crystal's relaxation began in space group P-3m1 with 15 atoms in the primitive cell, and didn't keep that symmetry.", "The ground state's Fermi level lies about 1.2 eV above a gap of about 2.9 eV, with 4 electrons between them for every 30 atoms.", "The crystal comes out as a metal with its U, which suits insulators: a U favours moments, and an order of charges or orbitals that would open a gap can be missed."]}, "run_times": {"this_property": ["HSE06 single point with band energies, 2 runs (30 atoms, 40 k-points, bands at 8 k-points, spin-polarised): 2.0 to 2.1 min each on 32 vCPUs (AMD EPYC).", "PBEsol+U single point, 2 runs (30 atoms, 8 k-points, spin-polarised): 14 to 17 s each on 4 vCPUs (AMD EPYC).", "PBEsol+U search for the lowest filling of the orbitals (30 atoms, 8 k-points, spin-polarised, light settings): 8.1 min on 4 vCPUs (AMD EPYC).", "Together these used 2.8 vCPU-hours."]}}